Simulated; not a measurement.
{"formula": "K3Y2SbTe6", "space_group": "C2/m", "property": "spin–orbit splittings at the band edges", "method": {"name": "r²SCAN with spin–orbit coupling", "program": "dft", "known_error": "In our tests on 11 semiconductors with no atom heavier than tellurium, r²SCAN's split-off energies were typically 5% under the measured ones (in Carrier and Wei, arXiv:cond-mat/0403409), while its gaps are usually too narrow, and its spin splittings have had only one test against measurement (Sakano et al., arXiv:1205.3005)."}, "notes": ["The bands, and so the gap, were made self-consistent with spin–orbit coupling, with no atom moved.", "The crystal has an inversion, which with time reversal keeps every level twofold, so no band's spins are split.", "Coordinates of k are in the reciprocal axes of the conventional cell.", "The remaining notes are on the crystal's structure and ground state.", "The gap in r²SCAN+rVV10 is typically 20 to 30% too narrow, by our tests.", "With spin–orbit coupling a gap in r²SCAN+rVV10 is usually too narrow, so it needn't be nearer the real one than the gap without."], "values": {"r²SCAN_gap_without_the_coupling_eV": 2.14, "r²SCAN_gap_with_the_coupling_eV": 1.99, "valence_top_at": "near k = (0.2, 0.03, −0.06)", "conduction_bottom_at": "near k = (0, 0.67, 0)", "valence_spin_splitting_meV": 0, "valence_spin_splitting_coefficient_α_eV_Å": 0, "conduction_spin_splitting_meV": 0, "conduction_spin_splitting_coefficient_α_eV_Å": 0}, "structure": {"cell": {"a": 7.752, "b": 13.426, "c": 8.488, "beta": 107.72}, "sites": [["K", "2a", 0, 0, 0], ["K", "4g", 0, 0.3336, 0], ["Y", "4h", 0, 0.1667, 0.5], ["Sb", "2d", 0, 0.5, 0.5], ["Te", "4i", 0.2383, 0, 0.7099], ["Te", "8j", 0.2359, 0.3341, 0.7101]], "relaxed_in": "r²SCAN+rVV10", "starting_structure": "a calculated one from the Alexandria database"}, "ground_state": {"method": "r²SCAN+rVV10", "program": "dft", "energy_above_hull_meV_per_atom": 1, "magnetic_order": "none"}, "notes_on_the_results": {"notes": ["Without the coupling, neither edge is a threefold level that lies clear of the other bands, so no split-off energy is given."]}, "run_times": {"this_property": ["r²SCAN single point, 2 runs (12 atoms): 14 s (3×3×3 k-mesh) and 32 s (100 k-points) on 4 vCPUs (Intel Xeon).", "r²SCAN single point with band energies, 2 runs (12 atoms, 3×3×3 k-mesh): 8 s (bands at 82 k-points) and 8 s (bands at 72 k-points) on 16 vCPUs.", "r²SCAN single point with band energies, 2 runs (12 atoms, 3×3×3 k-mesh): 24 s (bands at 15 k-points) and 35 s (bands at 30 k-points) on 4 vCPUs (Intel Xeon).", "r²SCAN+SOC single point with band energies (12 atoms, 3×3×3 k-mesh, with a search for the band edges over many further k-points): 29 s on 16 vCPUs (Intel Xeon).", "Together these used 19 vCPU-minutes."]}}